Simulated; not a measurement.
{"defect": "a vacancy of O", "place": "8.9 Å from the electrode's outer plane at interface 2, in the monoclinic HfO₂", "stack": "monoclinic HfO₂(001) between TaN(001) electrodes", "series": ["A vacancy of O (3-fold in the interior), in a stack of monoclinic HfO₂(001) between TaN(001) electrodes, by its depth", "A vacancy of O in the middle of the oxide, for monoclinic HfO₂ between electrodes, by the electrode"], "model": "The clean cell has 310 atoms and an area of 132 Å², with sides of 11.5 and 11.6 Å. It repeats the electrode and the oxide with no vacuum, so it's a shorted capacitor with two interfaces, whose outer planes of metal are 19.0 Å apart. The electrode is 5 atomic planes of stoichiometric rock-salt TaN(001). It's strained by +3.4% and +2.0% in the plane, to fit the oxide, which has r²SCAN's lattice. The oxide has its exact formula, with no further oxygen for the electrode. From interface 1 to 2, its planes of 10 cations have 12, 18, 20, 20, 20, 19 and 11 O atoms before, between and after them. The electrode has drawn O outwards, so that the oxide's outer layers are rebuilt and have O vacancies of their own. The learned potential PET-MAD annealed its faces from 2200 K, with springs that kept the electrode whole and the layers from mixing. r²SCAN took the lowest of 2 such stacks, tried 28 local disturbances on it (none of the last round lowered it by over 0.06 eV), and relaxed its atoms and period. It is one model, and a real interface has many structures. ", "method": "Plane-wave PAW DFT, with waves that fade out about a cutoff of 510 eV and end at 561, a shifted 2×2×1 k-mesh and 0.2 eV of Gaussian smearing, extrapolated to none. The meta-GGA r²SCAN and the screened hybrid HSE06 each relaxed all the atoms, and the meta-GGA LAK is a single point on r²SCAN's structures. Each functional's last run had a search for lower electronic states, and a free spin unless a note says otherwise. A hybrid gives the oxide the widest gap of these, and is the least suited to the metal. The learned potential PET-MAD relaxed 9 starts at this site. r²SCAN relaxed 1 of the resulting forms and the unrelaxed site, and then the lowest with its ions moved as for a higher and a lower charge. HSE06 began from r²SCAN's lowest, from any near rival of another charge, from the unrelaxed site, and with those moves if a level lay near the Fermi level. Before r²SCAN's lowest form was chosen, another learned potential relaxed 64 distortions of the best so far, which gave no new form to try. The lattice is the clean stack's. Every formation energy includes r²SCAN's step to a 4×4×1 mesh, which is +0.00 eV. The oxide's band edges are its bulk's in the same functional, lined up by the potential at its inner atoms. The cell is neutral, so any charge on the defect comes from the electrodes, whose Fermi level sets it. Every value is for this cell's 7.5 × 10¹³ defects per cm², with no correction to a lone defect. Inside the oxide that density favours smaller charges, lowers a positive defect's levels and raises a negative one's. No value has vibrations or temperature.", "known_errors": "Against 10 measured barriers for electrons, in stacks with stoichiometric interfaces, HSE06 was 1.34 eV off on average (42% of their size), mostly too low. That failed our check, as it did no better between like cases than predicting no change. Against 8 measured barriers for electrons, in stacks with oxidised interfaces, HSE06 was 0.80 eV off on average (25% of their size), mostly too low. That failed our check, as it did no better between like cases than predicting no change. A defect's shift of the barrier had the measured sign in 9 of 9 cases in HSE06, as a median over sites, though 7 of those medians were under 0.1 eV. No formation energy or size of a shift was checked. Where this model's barriers differ from a real gate's, a defect inside the oxide can take another charge there, and its energy differs by about its charge times that. In r²SCAN, doubling the cell's area (at one k-point) lowered the formation energies of charged defects inside the oxide by 0.07 to 0.21 eV in HfO₂ (four cases, averaging 3.5% of their mean size) and by 0.4 to 0.5 eV in SiO₂ (three, 23%). It moved two in amorphous Al₂O₃ by −0.1 and +0.7 eV, the second of which had rebuilt the small cell's glass, and two at an interface by up to 0.06 eV. A harder search, from other random starts, agreed within 0.02 eV in 22 of 23 sampled cases, and lowered one O vacancy in a glass by 1.4 eV (23%). Both used only PET-MAD. Further starts from another learned potential lowered 5 of 50 cases by over 0.1 eV, by a median of 0.4 eV (19%) and up to 4.8, and the method says whether this case had those. No search annealed, so a lower form can still be missed, above all in a glass.", "notes": ["The clean oxide has filled states of its own in its gap, 0.5 eV under the Fermi level in r²SCAN.", "In HSE06, LAK and r²SCAN the program warned that some Bader basins are unstable, as they can be in a metal, so those atoms' charges are less sure."], "conventions": "A formation energy exchanges atoms with O₂ molecules. Edges and peaks count from the Fermi level, and the near atoms' places from the defect, with z rising through the oxide from interface 1 to 2. The barrier runs from the Fermi level to the oxide's conduction edge, and HSE06's is for its own relaxed stack. The bands' shift fades towards a far electrode because the two are shorted. A peak is one in the density of Kohn–Sham states on the oxide's atoms near the defect, between −5 and +2.8 eV, and isn't a charge transition level. An orbital of both spins that lay wholly on those atoms would count as two states. The defect's charge state counts from the clean site, and is inferred from the count of electrons, the spin and the electrode's gain of Bader electrons, where those agree. Other charge states are given if they were found within 0.7 eV in r²SCAN, or 0.35 in HSE06. The electrode's gain is a tenth to four fifths of the charge, since the oxide's polarisation offsets part of it, and its outer layer can take part. The energy of moving this site's O atom elsewhere is the vacancy's formation energy plus that of the O in its new place, in a separate cell with r²SCAN's structure, so the two don't interact. A negative scavenging energy means that the electrode's interior would take it. An O that is added at the interface often takes another's site and pushes that one along it or into the oxide, so its energy depends on this model's structure.", "the_site_in_the_clean_stack_in_r²SCAN": [{"atom": "O229", "bonds_angstrom": ["Hf 2.04", "Hf 2.05", "Hf 2.11"], "bader_charge": -1.34}], "formation_energy_eV": {"HSE06": 6.49, "LAK": 6.67, "r²SCAN": 6.76}, "inferred_charge_state": {"HSE06": "0", "LAK": "0", "r²SCAN": "0"}, "scavenging_energies_eV": {"between the electrode's inner atoms": {"HSE06": 4.43, "LAK": 4.53, "r²SCAN": 4.46}, "in a vacancy of N that the electrode already has": {"HSE06": 4.02, "LAK": 4.48, "r²SCAN": 4.05}}, "moving_its_O_to_the_nearer_interface_eV": {"LAK": 0.85, "r²SCAN": 0.78}, "electron_barrier_of_the_clean_interface_eV": {"HSE06": 0.7, "LAK": 0.48, "r²SCAN": 0.44}, "agreement_of_the_functionals": {"formation_energy": "the same sign in all, with a spread of 0.27 eV, or 4% of its mean size"}, "relaxed_structure": {"HSE06": {"bonds_angstrom": {"Hf238": {"O243": 2.04, "O248": 2.11, "O222": 2.15, "O258": 2.16, "O218": 2.16, "O252": 2.38}, "Hf235": {"O244": 2.05, "O214": 2.08, "O250": 2.11, "O225": 2.12, "O220": 2.32, "O255": 2.37}, "Hf209": {"O199": 2.02, "O214": 2.04, "O218": 2.1, "O194": 2.13, "O188": 2.29, "O223": 2.32}}, "distances_across_the_vacancy_angstrom": {"Hf235–Hf209": {"now": 3.3, "clean": 3.33}, "Hf238–Hf209": {"now": 3.32, "clean": 3.41}, "Hf238–Hf235": {"now": 3.75, "clean": 3.88}}, "largest_move_of_a_host_atom_angstrom": {"within 5 Å": 0.12, "beyond": 0.04}, "near_atoms_angstrom": {"Hf238": [1.67, 0.71, 0.71], "Hf235": [-1.94, -0.25, 0.4], "Hf209": [0.36, -0.95, -1.85], "O214": [-1.6, -1.26, -1.38], "O218": [2.2, -0.65, -0.89], "O258": [0.62, 0.39, 2.56], "O243": [0.59, 2.43, 0.95], "O244": [-1.47, -2.03, 1.28], "O199": [-0.18, 0.78, -2.73], "O220": [-2.29, 1.65, -0.87], "O250": [-1.99, 1.45, 1.65], "O223": [0.68, -2.86, -0.56], "O248": [2.64, -0.88, 1.7], "O222": [3.0, 1.77, -0.61], "Hf264": [-0.28, 2.18, 2.88], "Hf204": [-0.99, 2.65, -2.26], "Hf233": [2.56, -2.53, 0.43], "O225": [-3.85, -0.53, -0.5], "O188": [1.87, -0.51, -3.51], "O194": [0.31, -2.61, -3.19], "O255": [-3.43, -0.69, 2.2], "O252": [3.47, 1.68, 1.92]}}, "r²SCAN": {"bonds_angstrom": {"Hf238": {"O243": 2.04, "O248": 2.1, "O222": 2.15, "O218": 2.16, "O258": 2.17, "O252": 2.37}, "Hf235": {"O244": 2.04, "O214": 2.08, "O250": 2.1, "O225": 2.13, "O220": 2.31, "O255": 2.37}, "Hf209": {"O199": 2.02, "O214": 2.04, "O218": 2.1, "O194": 2.12, "O188": 2.3, "O223": 2.32}}, "distances_across_the_vacancy_angstrom": {"Hf235–Hf209": {"now": 3.3, "clean": 3.33}, "Hf238–Hf209": {"now": 3.31, "clean": 3.4}, "Hf238–Hf235": {"now": 3.76, "clean": 3.89}}, "largest_move_of_a_host_atom_angstrom": {"within 5 Å": 0.12, "beyond": 0.03}}}, "electrons": {"HSE06": {"oxide_edges_nearest_the_defect_in_the_clean_stack_eV": {"valence": -4.86}, "those_edges_as_the_layer_of_defects_shifts_them_eV": {"valence": -4.87, "conduction": 0.81}, "peaks_that_it_adds_in_that_gap": [{"eV": -1.58, "state": "filled", "states_on_the_near_atoms": 1.8, "mostly_on": ["Hf238", "Hf235", "Hf209"]}], "bader_electrons_gained_by_the_electrode": 0.0, "bader_charges": {"Hf238": 2.3, "Hf235": 2.43, "Hf209": 2.33}, "their_changes_from_the_clean_stack": {"Hf238": -0.47, "Hf235": -0.34, "Hf209": -0.44}, "spin_on_the_near_atoms_muB": 0.0, "shift_of_the_oxide's_bands_eV_by_distance_from_that_interface": {"4 Å": -0.01, "7 Å": -0.01, "10 Å": -0.01, "13 Å": -0.01, "15 Å": 0.0}}, "LAK": {"oxide_edges_nearest_the_defect_in_the_clean_stack_eV": {"valence": -4.22}, "those_edges_as_the_layer_of_defects_shifts_them_eV": {"valence": -4.23, "conduction": 0.57}, "peaks_that_it_adds_in_that_gap": [{"eV": -1.36, "state": "filled", "states_on_the_near_atoms": 1.8, "mostly_on": ["Hf238", "Hf235", "Hf209"]}], "bader_electrons_gained_by_the_electrode": 0.0, "bader_charges": {"Hf238": 2.3, "Hf235": 2.43, "Hf209": 2.32}, "their_changes_from_the_clean_stack": {"Hf238": -0.48, "Hf235": -0.35, "Hf209": -0.46}, "spin_on_the_near_atoms_muB": 0.0, "shift_of_the_oxide's_bands_eV_by_distance_from_that_interface": {"4 Å": 0.0, "7 Å": 0.0, "10 Å": -0.01, "13 Å": -0.01, "15 Å": 0.0}}, "r²SCAN": {"oxide_edges_nearest_the_defect_in_the_clean_stack_eV": {"valence": -4.05}, "those_edges_as_the_layer_of_defects_shifts_them_eV": {"valence": -4.05, "conduction": 0.53}, "peaks_that_it_adds_in_that_gap": [{"eV": -1.17, "state": "filled", "states_on_the_near_atoms": 1.8, "mostly_on": ["Hf238", "Hf235", "Hf209"]}], "bader_electrons_gained_by_the_electrode": 0.0, "bader_charges": {"Hf238": 2.27, "Hf235": 2.38, "Hf209": 2.29}, "their_changes_from_the_clean_stack": {"Hf238": -0.46, "Hf235": -0.35, "Hf209": -0.43}, "spin_on_the_near_atoms_muB": 0.0, "shift_of_the_oxide's_bands_eV_by_distance_from_that_interface": {"4 Å": 0.0, "7 Å": 0.0, "10 Å": -0.01, "13 Å": 0.0, "15 Å": 0.0}}}, "run_times": ["search of the defect's forms with the learned potential PET-MAD, 5 runs (309 to 311 atoms): 173 to 1,185 s each on 16 vCPUs (AMD EPYC).", "relaxation with r²SCAN (310 atoms): 14 s on one H200.", "single point with r²SCAN, 12 runs (309 to 311 atoms): 513 to 3,024 s each on 32 vCPUs (AMD EPYC, Intel Xeon).", "relaxation with r²SCAN, 24 runs (309 to 311 atoms): 378 to 3,204 s each on 32 vCPUs (AMD EPYC, Intel Xeon).", "relaxations with a learned potential, and not DFT, 5 runs (309 to 311 atoms): 9 to 17 s each on one shared H100.", "single point with HSE06, 7 runs (309 to 311 atoms): 272 to 397 s each on one H200.", "relaxation with HSE06, 4 runs (309 to 310 atoms): 75 to 290 s each on one H200.", "single point with LAK, 6 runs (309 to 311 atoms): 1,964 to 7,977 s each on 32 vCPUs (AMD EPYC, Intel Xeon).", "survey of an interstitial's places with the learned potential PET-MAD, 2 runs (311 atoms): 226 to 374 s each on 16 vCPUs (AMD EPYC, Intel Xeon).", "single point with PBEsol, 5 runs (309 to 311 atoms): 1,035 to 1,764 s each on 32 vCPUs (AMD EPYC, Intel Xeon)."]}